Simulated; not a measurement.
{"material": "amorphous Nb₀.₉Hf₀.₁O₂.₄₅ on monolayer WS₂", "family": "amorphous insulators on monolayer channels", "design": {"channel": "WS2", "host": "Nb", "guest": "Hf", "share": 0.1, "nitrogen": 0}, "what": "one periodic stack of amorphous Nb₀.₉Hf₀.₁O₂.₄₅ and monolayer WS₂, with two interfaces", "formula": "Hf3Nb28W12H8O80S24", "method": "A stack is periodic, with one perfect trigonal prismatic sheet of 12 formula units between the two faces of a film of the insulator. The film was melted and quenched alone by the learned potential PET-MAD, with every mass set to 25 u, and four hydrogens on each face, which extra anions balance (two H₂O in an oxide). Restraints kept it within 21 Å, the anions apart, and each hydrogen on an anion near its face. That potential, with D3's dispersion, laid the sheet on the film and set the stack's height. Then r²SCAN+rVV10 relaxed its atoms for up to about eight steps at Γ, and r²SCAN at one other k-point lined up the sheet and the film's middle by the potentials at their atoms. The insulator's edges are medians over 6 cells of the glass alone, which PET-MAD quenched and r²SCAN relaxed. They are from PBE0 with 1/ε∞ of exact exchange, in one snapshot of PET-MAD's zero-point and 300 K vibrations. The sheet is cut from the 2H crystal, as r²SCAN+rVV10 relaxes that. Its edges are the free sheet's in HSE06, each moved as spin–orbit coupling moves r²SCAN's. The code is our DFT code, but for the crystal, the spin–orbit shifts and the glass's ε∞, which are VASP's.", "check_against_measurements": {"summary": "This method failed its check, against 20 barriers for holes by photoemission on MoS₂ and WS₂ of one or more layers. A change of insulator was 1.31 eV off (root mean square), where 0.5 was allowed and predicting no change gives 1.28. The values were 1.0 eV off, and the worst, one each of TiO₂ and ZnO, 2.5 eV. Three changes of channel on silica were 0.95 eV off, against 0.57. Six conduction edges by internal photoemission were from 0.4 eV too low to 1.4 eV too high. These figures are from before hydrogen was tethered to the anions in the melt. The channel's gap, which the barrier for electrons subtracts, is unchecked, as are the density, the permittivity and the bonds.", "properties": {}}, "caveats": ["The barriers rest on the dipoles of the film's faces, which the potential and the assumed amount of hydrogen set, and the standard errors leave that out. The potential feels no long-range field, and nothing keeps a film unpolarised. So a stack's barriers are for the film's middle, between faces whose own can differ by 2 eV. An insulator that is grown on a sheet may meet it quite differently, and its screening of the sheet's gap isn't included.", "A stack has a gap if r²SCAN gives it over 0.3 eV at its one k-point. The others are averaged in, and the mean is unsound if they are the majority.", "By our own rule, a cell is partly crystallised if its cations' strongest Bragg peak is over half a perfect crystal's. Glassy ones have 0.15 to 0.4 of it, and some lie between.", "The hybrid's gaps of these glasses can miss those of real films by about 2 eV either way. Silica's is 9.9 eV against a measured 8.9 (Afanas'ev and Stesmans, 2000).", "The quick quench leaves defects in some films, such as molecules of water, or silicon with under four anions."], "this_stack": {"electron_barrier_ev": -0.225, "hole_barrier_ev": 3.485, "r2scan_gap_at_one_k_point_ev": 1.306}, "mean_of_all_stacks": {"electron_barrier_ev": 0.0, "hole_barrier_ev": 3.264, "percent_with_a_gap": 100.0}, "partly_crystallised": false, "strongest_bragg_peak_of_the_cations": 0.254, "closest_pair_across_without_hydrogen": {"atoms": "S–O", "angstrom": 2.79}, "hydrogens_on_no_anion": 0, "oxygens_with_two_or_more_hydrogens": 0, "quench_ps": 13.8, "structure_from_learned_potential": {"lattice_angstrom": [[10.97, 0.0, 0.0], [-5.485, 9.5, 0.0], [0.0, 0.0, 25.256]], "sites_fractional": [["W", 0.1449, 0.6577, 0.0595], ["S", 0.8116, 0.3253, 0.9975], ["S", 0.8095, 0.3224, 0.1204], ["W", 0.3117, 0.991, 0.0595], ["S", 0.9757, 0.6562, 0.9991], ["S", 0.9784, 0.6569, 0.122], ["W", 0.145, 0.1582, 0.0594], ["S", 0.8122, 0.824, 0.998], ["S", 0.8116, 0.8249, 0.1218], ["W", 0.3123, 0.492, 0.0585], ["S", 0.9785, 0.1578, 0.9975], ["S", 0.9787, 0.1589, 0.1212], ["W", 0.4785, 0.8246, 0.0593], ["S", 0.1442, 0.4916, 0.997], ["S", 0.1466, 0.4917, 0.1203], ["W", 0.4776, 0.3246, 0.0596], ["S", 0.1439, 0.9899, 0.998], ["S", 0.1454, 0.9921, 0.1212], ["W", 0.6448, 0.6581, 0.0599], ["S", 0.3118, 0.3241, 0.9971], ["S", 0.3112, 0.326, 0.1206], ["W", 0.8116, 0.9909, 0.0594], ["S", 0.4798, 0.659, 0.9973], ["S", 0.4776, 0.6579, 0.1212], ["W", 0.6442, 0.1571, 0.0588], ["S", 0.3108, 0.824, 0.9976], ["S", 0.3116, 0.8243, 0.1213], ["W", 0.8105, 0.4903, 0.0602], ["S", 0.4777, 0.1581, 0.9975], ["S", 0.4786, 0.1584, 0.1211], ["W", 0.9778, 0.8238, 0.0602], ["S", 0.6451, 0.4913, 0.9984], ["S", 0.644, 0.4911, 0.1219], ["W", 0.9782, 0.3246, 0.0592], ["S", 0.6455, 0.9908, 0.9972], ["S", 0.6452, 0.9918, 0.121], ["O", 0.9035, 0.3497, 0.7014], ["O", 0.0861, 0.7807, 0.7924], ["O", 0.5542, 0.506, 0.7982], ["Nb", 0.9476, 0.8376, 0.7546], ["O", 0.2917, 0.0432, 0.3195], ["O", 0.8202, 0.777, 0.2685], ["Hf", 0.5895, 0.7672, 0.5173], ["Nb", 0.2012, 0.176, 0.6246], ["O", 0.7723, 0.8137, 0.7462], ["O", 0.0594, 0.1909, 0.6765], ["Nb", 0.0319, 0.3418, 0.6368], ["O", 0.9056, 0.2158, 0.508], ["O", 0.0278, 0.2127, 0.2808], ["O", 0.9004, 0.1461, 0.4], ["O", 0.0907, 0.6051, 0.2942], ["Nb", 0.7627, 0.1049, 0.5543], ["O", 0.5821, 0.2845, 0.7357], ["O", 0.7145, 0.893, 0.8499], ["O", 0.6825, 0.8666, 0.4456], ["O", 0.0794, 0.7215, 0.8938], ["Nb", 0.1429, 0.1732, 0.7466], ["O", 0.9714, 0.9762, 0.4597], ["O", 0.303, 0.243, 0.6885], ["O", 0.292, 0.3125, 0.3364], ["O", 0.8602, 0.4829, 0.499], ["O", 0.5657, 0.9195, 0.5627], ["O", 0.652, 0.435, 0.5436], ["O", 0.3337, 0.6572, 0.3567], ["Nb", 0.0878, 0.8582, 0.6419], ["O", 0.0031, 0.4747, 0.5901], ["O", 0.8462, 0.3408, 0.3108], ["O", 0.2822, 0.2156, 0.2353], ["O", 0.7614, 0.4204, 0.6307], ["Nb", 0.1298, 0.6188, 0.3638], ["Nb", 0.7494, 0.4242, 0.7068], ["Nb", 0.8729, 0.9685, 0.3951], ["O", 0.085, 0.4277, 0.3682], ["Nb", 0.1826, 0.1253, 0.3003], ["O", 0.1627, 0.2928, 0.4529], ["O", 0.2362, 0.8147, 0.401], ["O", 0.3498, 0.6514, 0.5664], ["O", 0.31, 0.259, 0.7849], ["O", 0.6239, 0.6324, 0.886], ["O", 0.8514, 0.7192, 0.8189], ["O", 0.4813, 0.562, 0.492], ["O", 0.9439, 0.573, 0.3875], ["O", 0.5586, 0.2236, 0.3482], ["O", 0.4963, 0.9425, 0.3655], ["Hf", 0.9983, 0.328, 0.4419], ["Nb", 0.7014, 0.6791, 0.3226], ["O", 0.5096, 0.129, 0.4447], ["O", 0.0562, 0.9876, 0.2467], ["O", 0.131, 0.5631, 0.46], ["O", 0.0171, 0.4794, 0.831], ["O", 0.7887, 0.7256, 0.503], ["Nb", 0.2154, 0.7546, 0.4739], ["O", 0.4395, 0.7896, 0.6679], ["O", 0.4121, 0.5109, 0.7081], ["O", 0.2117, 0.6364, 0.7578], ["Nb", 0.043, 0.4504, 0.7563], ["O", 0.1052, 0.9826, 0.7057], ["O", 0.2635, 0.0801, 0.418], ["Nb", 0.5041, 0.4755, 0.5507], ["O", 0.202, 0.7764, 0.6339], ["O", 0.0843, 0.3084, 0.7708], ["O", 0.4279, 0.7738, 0.4608], ["O", 0.0242, 0.0171, 0.3478], ["Nb", 0.6665, 0.7381, 0.8179], ["O", 0.165, 0.4808, 0.6819], ["Nb", 0.0294, 0.3956, 0.2743], ["Hf", 0.8536, 0.6396, 0.4455], ["O", 0.6618, 0.5269, 0.7018], ["O", 0.5226, 0.5716, 0.2793], ["O", 0.8259, 0.7477, 0.3867], ["O", 0.3607, 0.3307, 0.5911], ["Nb", 0.3734, 0.805, 0.596], ["Nb", 0.9482, 0.8966, 0.532], ["O", 0.6646, 0.2001, 0.5338], ["O", 0.7037, 0.8723, 0.3466], ["O", 0.5933, 0.648, 0.5826], ["O", 0.0243, 0.0223, 0.79], ["Nb", 0.365, 0.5058, 0.3222], ["O", 0.5296, 0.6219, 0.3762], ["O", 0.7191, 0.5171, 0.3243], ["O", 0.6736, 0.4537, 0.428], ["O", 0.0031, 0.965, 0.6057], ["Nb", 0.2405, 0.1809, 0.4708], ["O", 0.2559, 0.037, 0.6216], ["Nb", 0.6323, 0.3021, 0.4794], ["O", 0.2975, 0.8605, 0.5349], ["Nb", 0.947, 0.6069, 0.841], ["O", 0.8311, 0.1784, 0.6181], ["O", 0.9553, 0.7304, 0.6927], ["O", 0.8839, 0.5131, 0.7635], ["O", 0.049, 0.7705, 0.4811], ["O", 0.1143, 0.2855, 0.5869], ["O", 0.7885, 0.5089, 0.8836], ["Nb", 0.7442, 0.375, 0.36], ["Nb", 0.8688, 0.5234, 0.5723], ["Nb", 0.3757, 0.6549, 0.722], ["O", 0.4974, 0.7247, 0.7781], ["O", 0.8, 0.9405, 0.5434], ["O", 0.9551, 0.7247, 0.5815], ["Nb", 0.4784, 0.3955, 0.7432], ["O", 0.2382, 0.4834, 0.2696], ["Nb", 0.5237, 0.7954, 0.3948], ["O", 0.7846, 0.3012, 0.4246], ["O", 0.1544, 0.0695, 0.5298], ["O", 0.9736, 0.3897, 0.2108], ["Nb", 0.4119, 0.054, 0.3784], ["O", 0.4327, 0.2908, 0.49], ["H", 0.9586, 0.1355, 0.2598], ["H", 0.0923, 0.0042, 0.2108], ["H", 0.3667, 0.3062, 0.2351], ["H", 0.9136, 0.861, 0.257], ["H", 0.7159, 0.5373, 0.8876], ["H", 0.6448, 0.6937, 0.9161], ["H", 0.163, 0.8031, 0.881], ["H", 0.1528, 0.7647, 0.7726]]}, "structure_after_r2scan": {"lattice_angstrom": [[10.97, 0.0, 0.0], [-5.485, 9.5, 0.0], [0.0, 0.0, 25.256]], "sites_fractional": [["W", 0.1124, 0.6783, 0.0597], ["S", 0.7793, 0.3451, 0.9982], ["S", 0.7794, 0.3433, 0.1225], ["W", 0.2801, 0.0113, 0.0599], ["S", 0.9427, 0.6761, 0.9991], ["S", 0.9465, 0.6778, 0.1229], ["W", 0.1126, 0.1782, 0.0597], ["S", 0.7792, 0.8439, 0.998], ["S", 0.7789, 0.8447, 0.1225], ["W", 0.2798, 0.5119, 0.0593], ["S", 0.9459, 0.178, 0.9976], ["S", 0.9459, 0.1772, 0.1217], ["W", 0.4462, 0.8445, 0.0599], ["S", 0.1122, 0.5116, 0.9973], ["S", 0.1144, 0.5131, 0.121], ["W", 0.4457, 0.3441, 0.0603], ["S", 0.1121, 0.0102, 0.998], ["S", 0.1135, 0.012, 0.1215], ["W", 0.6124, 0.6775, 0.0604], ["S", 0.2798, 0.3443, 0.9976], ["S", 0.2789, 0.3457, 0.1219], ["W", 0.7792, 0.011, 0.0598], ["S", 0.4471, 0.6784, 0.9976], ["S", 0.4453, 0.6776, 0.1221], ["W", 0.6129, 0.1778, 0.0601], ["S", 0.2796, 0.8447, 0.9977], ["S", 0.2794, 0.8444, 0.122], ["W", 0.7784, 0.5102, 0.0611], ["S", 0.4465, 0.1782, 0.9979], ["S", 0.4463, 0.1774, 0.1223], ["W", 0.9451, 0.8437, 0.0605], ["S", 0.6127, 0.5103, 0.9987], ["S", 0.6115, 0.5106, 0.123], ["W", 0.9463, 0.3448, 0.06], ["S", 0.6128, 0.0114, 0.9977], ["S", 0.6128, 0.0108, 0.1221], ["O", 0.9424, 0.3775, 0.7017], ["O", 0.0899, 0.7723, 0.7927], ["O", 0.5608, 0.5018, 0.7971], ["Nb", 0.9574, 0.8335, 0.7531], ["O", 0.3046, 0.0351, 0.3206], ["O", 0.8351, 0.7695, 0.27], ["Hf", 0.5909, 0.7589, 0.5168], ["Nb", 0.2062, 0.1701, 0.6256], ["O", 0.7842, 0.8122, 0.7422], ["O", 0.0725, 0.197, 0.6789], ["Nb", 0.0537, 0.3508, 0.6361], ["O", 0.9128, 0.2073, 0.509], ["O", 0.0414, 0.1994, 0.2793], ["O", 0.9057, 0.1327, 0.4013], ["O", 0.102, 0.59, 0.2951], ["Nb", 0.7731, 0.1022, 0.557], ["O", 0.5993, 0.2858, 0.7325], ["O", 0.7213, 0.8991, 0.8405], ["O", 0.6907, 0.8533, 0.4452], ["O", 0.0739, 0.7305, 0.8963], ["Nb", 0.1533, 0.1716, 0.7471], ["O", 0.9794, 0.9623, 0.46], ["O", 0.3123, 0.2379, 0.6894], ["O", 0.2966, 0.3008, 0.3415], ["O", 0.866, 0.4723, 0.4985], ["O", 0.5752, 0.9183, 0.5621], ["O", 0.6626, 0.431, 0.5448], ["O", 0.3429, 0.6417, 0.3571], ["Nb", 0.0997, 0.856, 0.6415], ["O", 0.0141, 0.473, 0.5871], ["O", 0.856, 0.3271, 0.312], ["O", 0.3022, 0.2198, 0.2411], ["O", 0.7793, 0.4275, 0.6312], ["Nb", 0.1393, 0.6032, 0.3651], ["Nb", 0.7701, 0.431, 0.7076], ["Nb", 0.883, 0.9575, 0.3947], ["O", 0.0925, 0.4109, 0.3683], ["Nb", 0.196, 0.1165, 0.3007], ["O", 0.1702, 0.2772, 0.4546], ["O", 0.2438, 0.7968, 0.4019], ["O", 0.3587, 0.6542, 0.5584], ["O", 0.3217, 0.2601, 0.7848], ["O", 0.6285, 0.6441, 0.883], ["O", 0.8552, 0.7198, 0.8176], ["O", 0.492, 0.5536, 0.4913], ["O", 0.9507, 0.5583, 0.387], ["O", 0.5694, 0.2146, 0.3493], ["O", 0.5032, 0.9296, 0.3651], ["Hf", 0.0099, 0.3157, 0.4427], ["Nb", 0.7104, 0.6662, 0.3215], ["O", 0.5223, 0.12, 0.4456], ["O", 0.0697, 0.9728, 0.2486], ["O", 0.1405, 0.5463, 0.4582], ["O", 0.0275, 0.4873, 0.84], ["O", 0.8022, 0.7144, 0.5045], ["Nb", 0.2299, 0.74, 0.4745], ["O", 0.4548, 0.7832, 0.6632], ["O", 0.4357, 0.5075, 0.7038], ["O", 0.2136, 0.6151, 0.7531], ["Nb", 0.0484, 0.4475, 0.7684], ["O", 0.1113, 0.9807, 0.704], ["O", 0.2743, 0.0659, 0.4197], ["Nb", 0.5123, 0.468, 0.551], ["O", 0.2148, 0.7739, 0.6327], ["O", 0.0977, 0.3093, 0.7735], ["O", 0.439, 0.7659, 0.4597], ["O", 0.0388, 0.0131, 0.3496], ["Nb", 0.6696, 0.7389, 0.8129], ["O", 0.2126, 0.4951, 0.6641], ["Nb", 0.0384, 0.3807, 0.2745], ["Hf", 0.8656, 0.6321, 0.4445], ["O", 0.6868, 0.5356, 0.7051], ["O", 0.5339, 0.5627, 0.2796], ["O", 0.8369, 0.7394, 0.3862], ["O", 0.3662, 0.3218, 0.5905], ["Nb", 0.3824, 0.8039, 0.5931], ["Nb", 0.9519, 0.8901, 0.5329], ["O", 0.6754, 0.1984, 0.5361], ["O", 0.7128, 0.8623, 0.3462], ["O", 0.5961, 0.6418, 0.5825], ["O", 0.0376, 0.018, 0.7896], ["Nb", 0.374, 0.4911, 0.3226], ["O", 0.5416, 0.6107, 0.376], ["O", 0.73, 0.5065, 0.3244], ["O", 0.6833, 0.4454, 0.4284], ["O", 0.0111, 0.9618, 0.6071], ["Nb", 0.2512, 0.168, 0.4721], ["O", 0.2656, 0.0327, 0.6211], ["Nb", 0.6434, 0.2957, 0.4803], ["O", 0.3089, 0.8621, 0.5328], ["Nb", 0.9439, 0.6097, 0.8454], ["O", 0.8425, 0.1794, 0.6198], ["O", 0.9725, 0.7236, 0.6939], ["O", 0.8833, 0.4993, 0.7717], ["O", 0.0609, 0.7488, 0.48], ["O", 0.1168, 0.2697, 0.5865], ["O", 0.7834, 0.5177, 0.8864], ["Nb", 0.7571, 0.3657, 0.3605], ["Nb", 0.8806, 0.5231, 0.5709], ["Nb", 0.3841, 0.6423, 0.714], ["O", 0.4983, 0.7151, 0.7728], ["O", 0.8052, 0.9321, 0.5441], ["O", 0.9708, 0.7259, 0.5813], ["Nb", 0.4914, 0.3896, 0.7424], ["O", 0.249, 0.4698, 0.2698], ["Nb", 0.5358, 0.7842, 0.393], ["O", 0.7922, 0.2905, 0.4255], ["O", 0.1601, 0.0552, 0.5301], ["O", 0.9753, 0.3644, 0.2119], ["Nb", 0.4253, 0.0461, 0.3793], ["O", 0.4432, 0.2812, 0.4917], ["H", 0.9809, 0.1308, 0.2533], ["H", 0.0963, 0.9863, 0.2114], ["H", 0.3279, 0.3016, 0.2193], ["H", 0.9297, 0.8537, 0.2588], ["H", 0.7104, 0.5473, 0.8886], ["H", 0.6572, 0.7102, 0.912], ["H", 0.1696, 0.7993, 0.8876], ["H", 0.1542, 0.753, 0.7729]]}, "definitions": "The barrier for holes is the channel's valence edge less the insulator's, and that for electrons is the insulator's conduction edge less the channel's. By our own rule, the glass's valence edge passes over one filled level for every 20 anions, which in oxides usually puts it 0.2 to 0.7 eV under the highest, and with nitrogen can put it further. Its conduction edge passes over up to as many empty levels that are spread over fewer than ten atoms.", "run_times": ["r²SCAN and HSE06 on the channel in our DFT code, 2 runs (3 to 12 atoms): 22 to 28 s each on 16 vCPUs (AMD EPYC, Intel Xeon).", "melt, quench and vibrations of the glass with PET-MAD, 6 runs (100 atoms): 1,700 to 2,120 s each on 4 vCPUs (AMD EPYC).", "r²SCAN relaxation of the glass in our DFT code, 6 runs (100 atoms): 446 to 1,122 s each on 16 vCPUs (AMD EPYC, Intel Xeon).", "levels of the glass in our DFT code, once with HSE06 and twice with dielectric-dependent PBE0, 6 runs (100 atoms): 338 to 763 s each on 16 vCPUs (AMD EPYC, Intel Xeon).", "melt and quench of the film with PET-MAD, 16 runs (119 atoms): 1,902 to 2,332 s each on 4 vCPUs (AMD EPYC).", "relaxation of the sheet on the film with PET-MAD and D3, 16 runs (155 atoms): 352 to 698 s each on 4 vCPUs (AMD EPYC).", "r²SCAN+rVV10 relaxation of the stack in our DFT code, 16 runs (155 atoms): 66 to 136 s each on 16 vCPUs (AMD EPYC)."]}